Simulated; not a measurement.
{"formula": "CeMnSi", "space_group": "P4/nmm", "property": "relaxed structure and formation energy", "method": {"name": "r²SCAN", "program": "dft", "known_error": "On magnetic metals in our tests, it missed measured formation enthalpies by 0.08 eV per atom and volumes by 2% on average."}, "notes": ["The hull is built from a list of measured and predicted phases of these elements, in the same method. Most of those were relaxed by a learned potential and then loosely by DFT, which in a few left the potential's cell as it was.", "In our tests the cohesive energies of 22 transition metals missed by 0.4 eV per atom on average, and a compound carries its elements' errors in proportion.", "The states at the Fermi level are averaged over about 0.1 eV.", "The formation energy is relative to fcc Ce, antiferromagnetic δ-Mn (lower in r²SCAN than its usual form) and diamond Si.", "r²SCAN leaves the 4f electron of trivalent Ce at the Fermi level, which can make an insulator a metal. A partly filled 4f shell has several states in r²SCAN, and a calculation can end in one that is up to 0.1 eV per atom above the lowest.", "r²SCAN can give a metal moments that are too large, or that the real one lacks, and can choose the wrong order.", "r²SCAN's large moments on Mn made several metals' volumes over 5% too large in our tests.", "The moment on Ce is the spin alone, without the orbital moment, which opposes the spin and is usually larger."], "caution": "Some of these results are doubtful; see the notes after them.", "values": {"formation_energy_eV_per_atom": -0.59, "energy_above_hull_meV_per_atom": 0, "cohesive_energy_eV_per_atom": 4.55, "band_gap_eV": 0.0, "states_at_fermi_level_per_eV_per_atom": 0.36, "unenhanced_sommerfeld_coefficient_mJ_per_K2_per_mol_of_atoms": 0.84, "density_g_per_cm3": 5.88, "volume_Å3_per_atom": 20.99, "magnetic_order": "antiferromagnetic", "kind_of_order_is_decided_in_this_method": true, "net_moment_μB_per_formula_unit": 0.0, "dimensions_of_bonding": 3, "is_polar": false, "nearest_neighbours_Å": {"Mn–Si": 2.56, "Ce–Si": 3.09}, "neighbours": {"Ce": "5 Si (4 at 3.09 and 1 at 3.36 Å), 4 Mn at 3.23 Å and 4 Ce at 3.77 Å [1 more Si at 3.98 Å]", "Mn": "4 Si at 2.56 Å, 4 Mn at 2.93 Å and 4 Ce at 3.23 Å", "Si": "4 Mn at 2.56 Å and 5 Ce (4 at 3.09 and 1 at 3.36 Å) [1 more Ce at 3.98 Å]"}, "lowest_mixture_of_other_formulas": [{"formula": "CeMn2Si2", "space_group": "I4/mmm", "share_of_atoms": 0.476, "formation_energy_eV_per_atom": -0.608, "structure_is_from": "the Materials Project"}, {"formula": "Ce5Si3", "space_group": "I4/mcm", "share_of_atoms": 0.381, "formation_energy_eV_per_atom": -0.633, "structure_is_from": "the Materials Project"}, {"formula": "Mn", "share_of_atoms": 0.143}], "energy_above_that_mixture_meV_per_atom": -60}, "structure": {"origin_choice": 2, "cell": {"a": 4.144, "c": 7.336}, "sites": [["Ce", "2c", 0.25, 0.25, 0.3386], ["Mn", "2a", 0.75, 0.25, 0], ["Si", "2c", 0.25, 0.25, 0.7962]], "relaxed_in": "r²SCAN", "before_relaxation": {"source": "a calculated one from the Materials Project", "space_group": "P4/nmm", "origin_choice": 2, "cell": {"a": 4.24, "c": 6.952}, "sites": [["Ce", "2c", 0.25, 0.25, 0.3271], ["Mn", "2a", 0.75, 0.25, 0], ["Si", "2c", 0.25, 0.25, 0.7914]]}}, "notes_on_the_results": {"notes": ["DFT reaches this structure both by itself and after a learned potential has taken the relaxation's first steps. No distortion of lower symmetry was looked for, except any that an order of spins or orbitals brings, so the crystal may be unstable against one.", "Learned potentials relaxed some other structures of this formula and put them higher, and DFT didn't calculate them, so one may still be lower.", "In its magnetic order, a distortion strains the crystal by up to 0.8% and shifts atoms by up to 0.03 Å, which is averaged out in the structure that is given."]}, "run_times": {"relaxation_and_ground_state": ["r²SCAN single point, 34 runs: from 18 s (6 atoms, 384 k-points, light settings) to 2.9 min (6 atoms, 384 k-points, spin-polarised, light settings) on 4 vCPUs (AMD EPYC), summing to 34 min.", "r²SCAN single point, 26 runs (12 atoms, spin-polarised): from 20 s to 1.7 min (both of those: 196 k-points, light settings) on 16 vCPUs (AMD EPYC), summing to 16 min.", "r²SCAN relaxation, 10 runs (spin-polarised): from 24 s (6 atoms, 384 k-points, 2 steps) to 8.9 min (12 atoms, 245 k-points, 10 steps) on 16 vCPUs (AMD EPYC), summing to 21 min.", "r²SCAN relaxation (6 atoms, 128 k-points, spin-polarised, 4 steps): 62 s on 4 vCPUs (AMD EPYC).", "r²SCAN single point with band energies (12 atoms, 360 k-points, bands at 182 k-points, spin-polarised): 69 s on 16 vCPUs (AMD EPYC).", "Together these used 13 vCPU-hours."]}}